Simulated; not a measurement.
{"formula": "NiPd4Zn5", "space_group": "P4/mmm", "property": "optical response and colour of a metal", "method": {"name": "r²SCAN", "program": "dft", "known_error": "In our tests on 21 metals, its reflectance near 633 nm missed the measured one by 4 percentage points in the median, but by 19 to 28 in copper, TiN and AuAl₂, and in an earlier test by 38 in VN."}, "notes": ["The spectrum is that of independent particles, without local fields or spin–orbit coupling. The free electrons' damping isn't calculated, but taken as 0.1 eV. The transitions between bands are smeared by 0.1 eV, and their lifetimes, which would smooth peaks and dips, are left out.", "A reflectance is a flat surface's at normal incidence, and the colour is that of its mirror reflection in daylight. They and ε are means over polarisations. The film is free-standing and has that mean ε, and the sunlight is AM1.5G. The sphere is far smaller than the wavelength, and a value for a range is a mean over photon energy.", "The lowest plasmon is taken as the first energy at which ε₁ rises through zero with an ε₂ under 2, or under 5 if that zero is sharp. The strongest peak of energy loss can lie far higher. Over 8 eV ε₁ often grazes zero, so the plasmon can be many eV wide, and another zero could have counted. Its energy hasn't been tested against measurement."], "values": {"unscreened_plasma_energy_of_free_electrons_eV": 6.7, "least_unscreened_plasma_energy_over_polarisations_eV": 5.14, "polarisation_of_plasmon_and_onset": "across c", "lowest_plasmon_eV": 11.96, "interband_onset_eV": null, "reflectance_percent": {"450 nm": 50, "550 nm": 53, "633 nm": 59, "650 nm": 61}, "permittivity_at_633_nm": {"ε1": -5.4, "ε2": 11}, "interband_ε2": {"0.5 eV": 42, "0.75 eV": 21, "1 eV": 13, "1.25 eV": 12, "1.5 eV": 12, "2 eV": 10, "3 eV": 8.5, "5 eV": 7.7}, "plasmonic_quality_−ε1/ε2_at_633_nm": 0.51, "colour_CIELAB": {"L*": 79, "a*": 3, "b*": 5, "C*": 6}, "sunlight_absorbed_by_an_opaque_piece_percent": 32, "daylight_through_a_10_nm_film_percent": 37, "width_of_hyperbolic_range_eV": 0.0, "absorption_of_a_small_sphere_in_water_um2_per_um3": {"400 to 700 nm": 26, "700 to 1350 nm": 5.0}, "mean_interband_ε2_from_800_to_2500_nm": 18}, "structure": {"cell": {"a": 3.05, "c": 14.474}, "sites": [["Ni", "1a", 0, 0, 0], ["Pd", "2g", 0, 0, 0.1922], ["Pd", "2g", 0, 0, 0.3975], ["Zn", "1d", 0.5, 0.5, 0.5], ["Zn", "2h", 0.5, 0.5, 0.0892], ["Zn", "2h", 0.5, 0.5, 0.2944]], "relaxed_in": "r²SCAN", "starting_structure": "a calculated one from the Alexandria database"}, "ground_state": {"method": "r²SCAN", "program": "dft", "energy_above_hull_meV_per_atom": 17, "magnetic_order": "none"}, "notes_on_the_results": {"notes": ["The free electrons' plasma energy is 6.70 eV (7.4 across c and 5.1 along c). The plasmon is given for light polarised across c, where the crystal conducts best. That polarisation's ε₁ first rises through zero at 3.96 eV, but with an ε₂ of 5.8 that is too damped to count as a plasmon. The lowest zero that is sharp, or has little loss, is the plasmon at 11.96 eV.", "Up to 8 eV, the mean ε₂ of the transitions between bands has a local peak of 7.8 at 4.8 eV. For light polarised across c, the ε₂ of the transitions between bands is already over 1 at 0.3 eV, the lowest energy that is looked at, so no onset is given. A clear window, in which it stays under 1 just above the plasmon, is looked for only where the plasmon lies under 5 eV.", "At 633 nm, by axis, ε is −8.2 + 8.7i across c and 0.12 + 15i along c. Depending on the polarisation, it reflects 65% across c and 48% along c, a contrast of 17 points.", "Between 0.5 and 5 eV, a small sphere of it in water absorbs with its most prominent peak at 3.88 eV, where its cross-section for each volume is 56 μm² per μm³ and ε is −0.86 + 5.8i for the polarisation that absorbs most. The sphere's plasmon needs ε₁ near −3.5 and a small ε₂.", "From 4.77 eV to 5.00 eV, ε₁ is negative for one polarisation and positive for another, and that is the widest of several such stretches. But to count as hyperbolic it has to be larger in size than ε₂ in both, and no such range is 0.05 eV wide. Within that stretch it comes nearest at 4.95 eV, where ε is −0.79 + 7.0i across c and 1.2 + 9.6i along c."]}, "run_times": {"this_property": ["r²SCAN single point with independent-particle optics (10 atoms, 400 k-points, 148 bands, k·p interpolation between the k-points): 2.0 min on 4 vCPUs (AMD EPYC)."]}}